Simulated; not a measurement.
{"formula": "Sc3InN", "space_group": "Pm-3m", "property": "surface energy and work function", "of": {"face": "(1 0 0)", "terminations": ["ScIn, with Sc2N at 2.23 Å beneath it as cut", "Sc2N, with ScIn at 2.23 Å beneath it as cut"]}, "method": {"name": "r²SCAN on a slab", "program": "dft", "known_error": "In our r²SCAN tests, work functions were 0.2 eV too low on average and up to 0.7 (37 faces of 16 crystals), and five elements' mean surface energies within 21% of measurement; compounds' are untested."}, "notes": ["The surface stress is rough: in our test on one face of a metal, it went from 0.8 to 1.9 N/m with the mesh and the thickness.", "The cut breaks 20.2 Sc–In (3.15 Å), 20.2 Sc–Sc (3.15 Å) and 5.0 Sc–N (2.23 Å) bonds per nm², for the two new faces together.", "The slab's two sides differ, so its energy and stress are their means, and any pair of numbers is in the order of the terminations.", "The slab is bare and stoichiometric. A learned potential (PET-OMat) chose its cut and starting positions, from which r²SCAN relaxed it, with its middle held. A reconstruction may have been missed, and no other thickness was tried."], "values": {"mean_surface_energy_J_per_m2": 1.46, "work_function_eV": [3.58, 3.31], "mean_tensile_surface_stress_averaged_over_directions_N_per_m": 2.1, "outer_atoms_move_out_from_slab_middle_A": [{"Sc": -0.02, "In": -0.11}, {"Sc": 0.06, "N": -0.04}]}, "structure": {"cell": {"a": 4.455}, "sites": [["Sc", "3c", 0, 0.5, 0.5], ["In", "1a", 0, 0, 0], ["N", "1b", 0.5, 0.5, 0.5]], "relaxed_in": "r²SCAN", "starting_structure": "a measured one from the Crystallography Open Database", "slab": {"atoms": 15, "thickness_A": 13.4, "surface_cell": {"a": 4.45, "b": 4.45, "gamma": 90.0}}}, "ground_state": {"method": "r²SCAN", "program": "dft", "energy_above_hull_meV_per_atom": 0, "magnetic_order": "none"}, "run_times": {"this_property": ["The learned potential PET-OMat, first guess at the structure, which DFT may not use (5 atoms): 9 s on 4 vCPUs (AMD EPYC).", "The learned potential PET-OMat, screening and relaxations of candidate slabs, 3 runs (at most 112 atoms): from 24 s (1 face) to 63 s (7 faces) on 16 vCPUs (Intel Xeon), summing to 1.9 min.", "r²SCAN relaxation in a fixed cell, 5 runs (cell with vacuum): from 75 s (15 atoms, 81 k-points, 5 steps) to 19 min (60 atoms, 24 k-points, 6 steps) on 16 vCPUs, summing to 31 min.", "r²SCAN single point, 4 runs: from 24 s (5 atoms, 2,535 k-points) to 72 s (15 atoms, 169 k-points, cell with vacuum) on 4 vCPUs (Intel Xeon), summing to 3.7 min.", "r²SCAN single point, 5 runs: from 39 s (30 atoms, 81 k-points, cell with vacuum) to 4.1 min (60 atoms, 45 k-points, cell with vacuum) on 16 vCPUs, summing to 8.4 min.", "Together these used 11 vCPU-hours.", "These runs were for 5 cuts of its faces together."]}}